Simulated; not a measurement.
{"formula": "La2Al2Ge2C", "space_group": "C2/m", "property": "band gap", "method": {"name": "HSE06, without phonons or spin–orbit coupling", "program": "dft", "known_error": "In our tests HSE06 closed several narrow gaps, of up to 0.3 eV, and an optical one of 0.75 eV. A zero can also be false where the real crystal has a lower symmetry."}, "values": {"band_gap_eV": 0.0}, "structure": {"cell": {"a": 11.858, "b": 4.026, "c": 7.239, "beta": 122.48}, "sites": [["La", "4i", 0.4536, 0, 0.7146], ["Al", "4i", 0.1856, 0, 0.0798], ["Ge", "4i", 0.1787, 0, 0.7058], ["C", "2a", 0, 0, 0]], "relaxed_in": "r²SCAN", "starting_structure": "a calculated one from the Alexandria database"}, "ground_state": {"method": "r²SCAN", "program": "dft", "energy_above_hull_meV_per_atom": 50, "band_gap_eV": 0.0, "magnetic_order": "none"}, "notes_on_the_results": {"notes": ["The valence and conduction bands overlap, by at least 0.48 eV."]}, "run_times": {"this_property": ["HSE06 single point with band energies (7 atoms, 108 k-points, bands at 11 k-points): 19 s on 16 vCPUs (AMD EPYC)."]}}